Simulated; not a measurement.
{"material": "amorphous SiO₂/largely crystalline HfO₂ with an oxide layer of 50% Nb and 50% Sc, at 10.9×10¹⁴ cations/cm²", "family": "thinner and thicker dipole layers between amorphous silica and largely crystalline hafnia", "design": {"dopant": "Nb", "codopant": "Sc", "share": 50, "cations": 12}, "added_cations_1e14_per_cm2": {"Nb": 5.44, "Sc": 5.44}, "method": "Learned potentials made this structure. NEP89 quenched the two films, and PET-MAD relaxed them, and then, with every mass set to 25 u, melted the middle of the stack at 5000 K, held it at 3200 K for 4.5 ps, cooled it to 1400 K in 9 ps and then to 100 K, and relaxed it. r²SCAN at 500 eV (PAW, Γ point, dipole correction) then relaxed it for up to 12 steps, towards 0.12 eV/Å. Atoms tagged 0 stayed where the potentials put them, and those tagged 2 moved as one body. The undoped stacks' and crystalline oxides' values were calculated beforehand in the DFT code, with the same PAW files. A threshold shift is the vacuum step of a blank, which is the same stack with a layer of HfO₂, less this stack's. The blank's layer has as many cations as this one. What HSE06 adds to the blank is taken from a blank with eight. No cell was tested for whether bonds still join the silica to the hafnia.", "check_against_measurements": "At this dose the method failed its check. With La, Al and Y, mean shifts from the blank were 0.37 V off, where predicting no shift gives 0.29, though the three came out in the measured order. From the stack with no layer, which wasn't the check's zero, they were 0.20 V off. The measured values were interpolated or scaled from other doses, and the other elements and quantities are unchecked at this one. No measured shift was compared for Nb. Measured with Sc alone, in other stacks: −0.05 V for a whole film of its oxide, with fixed charge taken out (Adachi et al., ECS Transactions 11(4), 157, 2007).", "limits": "There is no silicon channel, gate metal or fixed charge, and the layer was put at the interface by hand. The potentials have no explicit long-range electrostatics. PET-MAD's energies favour large dipoles more than r²SCAN's do, so it probably exaggerates differences between layers. The slab's free faces can set its gap. The melt's height is fixed by an assumed volume for each oxide, which the added thickness mostly repeats.", "note": "This is one small glass. Its step scatters from glass to glass by 0.6 to 1.2 V, depending on the layer, so only the mean of many is a prediction. A state's shares are as the DFT code divides it among the atoms, and another division would give other shares.", "zero_of_the_shifts": "The blank only adds HfO₂ to HfO₂, which should shift nothing, yet its vacuum step lies 0.41 ± 0.05 V from that of the stack with no layer, for an unknown cause. So the zero of these shifts is unsure by about that much, and those from the blank were mostly more negative than the measured ones. This layer's mean shift is negative from the blank and positive from the stack with no layer, so the calculation doesn't show which way it moves a threshold.", "threshold_shift_of_all_cells_V": {"mean": -0.199, "standard_error": 0.065, "cells": 128, "mean_from_the_stack_with_no_layer": 0.211}, "r2SCAN": {"vacuum_step_hafnia_less_silica_eV": -1.798, "slab_gap_eV": 2.237, "highest_filled_state_shares": {"O": 0.92, "Si": 0.08, "Hf": 0.0, "Sc": 0.0, "Nb": 0.0}, "lowest_empty_state_shares": {"O": 0.33, "Si": 0.0, "Hf": 0.02, "Sc": 0.04, "Nb": 0.6}, "threshold_shift_V": -0.248, "largest_force_left_eV_per_angstrom": 0.068, "dopants": {"Nb": {"effective_coordination_number": 4.83, "oxygen_bond_angstrom": 1.935, "share_of_its_oxygens_on_Si": 0.12, "share_of_its_oxygens_on_Hf": 0.65}, "Sc": {"effective_coordination_number": 4.58, "oxygen_bond_angstrom": 2.069, "share_of_its_oxygens_on_Si": 0.16, "share_of_its_oxygens_on_Hf": 0.72}}, "Si_O_Si_bridges": 42, "oxygens_on_one_Si": 11, "O_O_bonds": 0}, "structure_from_the_learned_potentials": {"cell_angstrom": [10.5, 10.5, 31.0], "elements": "O O O O Si O O Si O O O Si O O Si O O Si O O O O O O O O O O Si O Si O Si O O Si O Si O O O O Si O Si O O Si O O Si Si Si O O Si O O O O O Si Si O Si Si O Si Si Si O O O O O O O O O O Hf Hf Hf Hf Hf O Hf O O Hf Hf O O O O O O O O Hf O O O Hf Hf O Hf O O Hf Hf O Hf O O Hf O O O O O O Hf O O Hf Hf Hf O O Hf Hf Hf O Hf O O O O O O O O O O O Sc O Sc O O O O Nb Nb Sc O Sc Nb O Nb O O O O O O O Nb Sc O O O O O O Nb O O Sc", "tags": "010000101011000010001100101101100111011101101010101010001111111000110110212121212221211122121222221122121221111222212111122112112111222211111221111111111111111111111111111111111111", "positions_angstrom": [[1.927, 1.31, 7.849], [6.045, 6.802, 11.727], [3.949, 4.829, 6.078], [0.362, 1.265, 5.728], [1.901, 1.433, 6.216], [4.692, 8.739, 5.593], [0.199, 5.229, 15.072], [2.369, 4.428, 6.207], [2.069, 3.297, 15.367], [0.579, 6.617, 7.651], [0.76, 6.58, 11.872], [1.349, 4.56, 16.057], [9.398, 4.539, 7.429], [5.057, 4.369, 8.278], [8.849, 8.543, 6.273], [2.846, 0.21, 5.701], [1.087, 9.15, 12.176], [0.757, 1.27, 8.965], [10.086, 7.746, 5.552], [2.122, 8.178, 6.072], [5.908, 9.164, 18.043], [0.274, 4.003, 12.017], [7.41, 8.107, 5.64], [7.438, 3.297, 8.654], [3.162, 0.039, 11.52], [5.612, 6.641, 6.887], [4.822, 7.79, 9.588], [3.254, 7.599, 11.694], [5.364, 5.053, 6.847], [2.812, 3.24, 11.408], [4.251, 3.987, 11.487], [6.166, 9.104, 7.712], [8.04, 3.655, 7.177], [1.062, 1.405, 12.193], [10.476, 5.246, 9.742], [8.27, 8.875, 9.173], [9.86, 1.13, 8.161], [1.566, 0.013, 11.471], [5.189, 9.166, 12.59], [0.768, 2.592, 9.885], [2.357, 2.89, 5.654], [8.044, 7.726, 10.243], [7.432, 6.408, 10.94], [6.804, 4.389, 6.366], [1.248, 2.849, 11.42], [1.598, 4.3, 7.663], [4.539, 1.64, 18.017], [5.981, 8.136, 6.404], [5.325, 1.216, 12.336], [1.528, 5.65, 5.453], [4.757, 10.382, 11.587], [9.491, 1.085, 6.573], [6.199, 4.033, 9.383], [8.904, 10.156, 6.122], [3.611, 9.394, 7.899], [0.962, 7.053, 6.134], [0.88, 4.237, 20.514], [8.097, 10.329, 9.544], [8.715, 5.744, 11.714], [1.017, 0.006, 9.946], [6.92, 5.422, 9.793], [5.858, 1.108, 13.858], [4.554, 6.942, 10.955], [8.875, 8.168, 7.847], [4.966, 9.235, 8.79], [0.256, 5.11, 8.166], [4.056, 5.424, 10.726], [10.285, 5.413, 11.344], [3.306, 9.262, 6.3], [1.798, 7.684, 12.424], [5.195, 10.288, 10.0], [8.444, 2.309, 6.353], [2.551, 6.579, 25.485], [2.618, 2.882, 22.248], [2.546, 1.33, 25.488], [6.541, 0.835, 16.868], [6.048, 9.019, 25.544], [6.584, 2.7, 21.56], [4.296, 1.369, 23.534], [0.932, 9.7, 19.187], [9.549, 5.208, 24.014], [4.299, 2.622, 25.118], [0.8, 7.871, 25.115], [4.678, 10.38, 16.795], [7.797, 7.872, 25.115], [1.067, 1.555, 20.268], [0.137, 3.112, 19.006], [3.535, 9.569, 19.163], [7.798, 1.372, 23.533], [0.799, 2.621, 25.116], [0.786, 2.672, 21.854], [2.549, 9.019, 25.547], [9.55, 0.13, 21.941], [0.8, 4.093, 23.727], [0.795, 1.37, 23.532], [2.549, 3.77, 25.545], [9.547, 6.576, 25.486], [7.796, 6.621, 23.531], [2.63, 0.333, 16.879], [2.574, 0.995, 18.88], [6.047, 6.578, 25.486], [9.549, 3.767, 25.539], [2.503, 10.17, 21.959], [2.551, 10.458, 24.019], [8.038, 1.353, 15.498], [6.048, 1.329, 25.488], [6.048, 5.208, 24.015], [1.954, 7.851, 20.859], [6.658, 3.789, 19.21], [7.782, 0.998, 21.271], [4.488, 2.686, 21.622], [7.798, 9.344, 23.728], [6.049, 10.458, 24.018], [9.549, 9.016, 25.539], [6.049, 3.77, 25.542], [7.796, 4.293, 20.905], [4.296, 6.619, 23.529], [5.098, 4.088, 17.007], [8.773, 0.033, 16.94], [0.382, 6.577, 19.201], [5.21, 7.943, 21.151], [4.298, 4.092, 23.728], [4.298, 7.87, 25.116], [2.251, 3.044, 18.488], [4.0, 1.228, 20.434], [7.799, 2.622, 25.116], [3.58, 4.555, 18.299], [4.338, 6.141, 21.192], [4.299, 9.342, 23.729], [2.558, 5.588, 21.978], [0.715, 6.231, 21.313], [4.266, 9.71, 21.102], [9.55, 10.457, 24.016], [0.802, 9.344, 23.729], [2.549, 5.207, 24.015], [7.798, 4.094, 23.727], [5.983, 0.061, 21.916], [1.134, 8.224, 17.078], [6.099, 5.292, 21.865], [9.431, 5.214, 21.935], [9.118, 4.546, 19.174], [9.549, 1.325, 25.488], [0.798, 6.618, 23.531], [4.226, 4.161, 20.265], [7.308, 1.218, 19.211], [6.66, 8.703, 15.308], [2.015, 8.89, 15.433], [8.645, 5.864, 16.913], [7.878, 7.841, 21.566], [9.845, 7.885, 21.492], [2.047, 7.622, 14.004], [2.355, 5.456, 16.932], [5.448, 3.285, 10.594], [9.097, 6.426, 18.64], [0.016, 9.76, 17.473], [2.242, 7.893, 18.885], [4.703, 4.129, 13.01], [0.664, 9.479, 21.275], [9.03, 4.431, 15.629], [9.045, 8.503, 18.195], [5.241, 8.292, 14.41], [3.621, 6.385, 19.209], [9.152, 2.626, 20.886], [0.465, 10.264, 15.599], [0.207, 3.862, 17.1], [0.35, 1.272, 17.823], [9.647, 2.511, 15.086], [7.359, 0.45, 13.914], [6.228, 2.696, 17.842], [0.973, 1.766, 15.922], [3.947, 8.63, 15.909], [7.817, 3.103, 16.762], [4.788, 0.273, 14.79], [6.218, 2.466, 14.703], [7.746, 9.504, 20.278], [7.696, 4.793, 14.501], [7.488, 9.939, 18.4], [5.189, 6.471, 14.51], [7.779, 6.527, 20.006], [5.622, 4.504, 14.633]]}, "structure_after_r2SCAN": {"cell_angstrom": [10.5, 10.5, 31.0], "elements": "O O O O Si O O Si O O O Si O O Si O O Si O O O O O O O O O O Si O Si O Si O O Si O Si O O O O Si O Si O O Si O O Si Si Si O O Si O O O O O Si Si O Si Si O Si Si Si O O O O O O O O O O Hf Hf Hf Hf Hf O Hf O O Hf Hf O O O O O O O O Hf O O O Hf Hf O Hf O O Hf Hf O Hf O O Hf O O O O O O Hf O O Hf Hf Hf O O Hf Hf Hf O Hf O O O O O O O O O O O Sc O Sc O O O O Nb Nb Sc O Sc Nb O Nb O O O O O O O Nb Sc O O O O O O Nb O O Sc", "tags": "010000101011000010001100101101100111011101101010101010001111111000110110212121212221211122121222221122121221111222212111122112112111222211111221111111111111111111111111111111111111", "positions_angstrom": [[1.927, 1.31, 7.849], [6.061, 6.794, 11.716], [3.949, 4.829, 6.078], [0.362, 1.265, 5.728], [1.901, 1.433, 6.216], [4.692, 8.739, 5.593], [0.198, 5.673, 14.76], [2.369, 4.428, 6.207], [2.102, 3.795, 15.082], [0.579, 6.617, 7.651], [0.762, 6.728, 11.8], [1.379, 5.066, 15.756], [9.398, 4.539, 7.429], [5.057, 4.369, 8.278], [8.849, 8.543, 6.273], [2.846, 0.21, 5.701], [1.234, 9.289, 12.357], [0.757, 1.27, 8.965], [10.086, 7.746, 5.552], [2.122, 8.178, 6.072], [5.939, 9.591, 17.853], [0.356, 4.109, 12.004], [7.41, 8.107, 5.64], [7.438, 3.297, 8.654], [3.217, 0.178, 11.506], [5.612, 6.641, 6.887], [4.85, 7.825, 9.608], [3.297, 7.675, 11.722], [5.364, 5.053, 6.847], [2.834, 3.276, 11.297], [4.228, 4.086, 11.438], [6.166, 9.104, 7.712], [8.04, 3.655, 7.177], [1.111, 1.509, 12.221], [10.495, 5.276, 9.736], [8.271, 8.902, 9.16], [9.86, 1.13, 8.161], [1.624, 0.114, 11.507], [5.264, 9.295, 12.489], [0.739, 2.605, 9.875], [2.357, 2.89, 5.654], [8.044, 7.775, 10.252], [7.453, 6.438, 10.916], [6.804, 4.389, 6.366], [1.269, 2.922, 11.378], [1.598, 4.3, 7.663], [4.574, 2.106, 17.754], [5.981, 8.136, 6.404], [5.422, 1.361, 12.165], [1.528, 5.65, 5.453], [4.818, 10.508, 11.501], [9.491, 1.085, 6.573], [6.224, 4.081, 9.37], [8.904, 10.156, 6.122], [3.611, 9.394, 7.899], [0.962, 7.053, 6.134], [0.883, 4.769, 20.224], [8.092, 10.356, 9.52], [8.749, 5.786, 11.685], [1.026, 0.038, 10.002], [6.959, 5.476, 9.739], [5.961, 1.357, 13.678], [4.573, 6.987, 10.967], [8.875, 8.168, 7.847], [4.966, 9.235, 8.79], [0.256, 5.11, 8.166], [4.012, 5.509, 10.664], [10.323, 5.497, 11.324], [3.306, 9.262, 6.3], [1.843, 7.736, 12.445], [5.196, 10.358, 9.921], [8.444, 2.309, 6.353], [2.554, 7.131, 25.197], [2.62, 3.419, 21.979], [2.55, 1.882, 25.2], [6.574, 1.227, 16.65], [6.052, 9.571, 25.256], [6.585, 3.25, 21.297], [4.299, 1.921, 23.246], [0.967, 10.236, 18.909], [9.552, 5.76, 23.725], [4.302, 3.174, 24.83], [0.803, 8.423, 24.827], [4.667, 10.788, 16.626], [7.801, 8.424, 24.827], [1.067, 2.109, 19.964], [0.146, 3.651, 18.702], [3.574, 10.112, 18.832], [7.801, 1.924, 23.245], [0.802, 3.173, 24.828], [0.795, 3.208, 21.556], [2.552, 9.571, 25.259], [9.58, 0.684, 21.658], [0.804, 4.645, 23.439], [0.798, 1.922, 23.244], [2.552, 4.322, 25.257], [9.551, 7.128, 25.198], [7.799, 7.173, 23.243], [2.651, 0.879, 16.599], [2.58, 1.555, 18.577], [6.05, 7.13, 25.197], [9.552, 4.319, 25.251], [2.51, 10.702, 21.664], [2.554, 11.01, 23.73], [8.108, 1.802, 15.256], [6.052, 1.881, 25.2], [6.052, 5.76, 23.726], [1.982, 8.379, 20.556], [6.657, 4.3, 18.927], [7.795, 1.544, 21.0], [4.492, 3.229, 21.335], [7.802, 9.896, 23.44], [6.052, 11.01, 23.73], [9.552, 9.568, 25.251], [6.052, 4.322, 25.254], [7.8, 4.831, 20.61], [4.3, 7.171, 23.24], [5.119, 4.5, 16.716], [8.825, 0.55, 16.729], [0.403, 7.092, 18.915], [5.199, 8.494, 20.856], [4.302, 4.644, 23.44], [4.302, 8.422, 24.827], [2.29, 3.588, 18.205], [3.993, 1.776, 20.157], [7.802, 3.174, 24.828], [3.626, 5.076, 17.996], [4.341, 6.685, 20.89], [4.302, 9.894, 23.441], [2.568, 6.129, 21.69], [0.73, 6.757, 21.011], [4.273, 10.262, 20.802], [9.554, 11.009, 23.728], [0.806, 9.896, 23.441], [2.552, 5.759, 23.727], [7.801, 4.646, 23.438], [5.978, 0.612, 21.626], [1.15, 8.713, 16.82], [6.105, 5.852, 21.575], [9.44, 5.748, 21.648], [9.128, 5.072, 18.893], [9.552, 1.877, 25.2], [0.801, 7.17, 23.243], [4.233, 4.699, 19.987], [7.299, 1.724, 18.955], [6.7, 8.918, 15.212], [1.972, 9.21, 15.095], [8.692, 6.379, 16.625], [7.893, 8.353, 21.268], [9.861, 8.412, 21.204], [2.08, 7.604, 14.023], [2.39, 5.953, 16.642], [5.479, 3.407, 10.62], [9.118, 6.951, 18.345], [0.068, 10.279, 17.2], [2.286, 8.404, 18.582], [4.59, 4.296, 12.972], [0.676, 10.002, 20.988], [9.052, 4.893, 15.384], [9.08, 9.008, 17.939], [5.255, 8.546, 14.35], [3.662, 6.918, 18.904], [9.136, 3.16, 20.588], [0.502, 10.695, 15.316], [0.239, 4.424, 16.831], [0.416, 1.803, 17.499], [9.705, 2.966, 14.854], [7.461, 0.715, 13.776], [6.282, 3.116, 17.615], [1.068, 2.208, 15.575], [3.885, 9.035, 15.744], [7.859, 3.54, 16.536], [4.872, 0.568, 14.615], [6.322, 2.762, 14.455], [7.788, 10.044, 20.032], [7.664, 5.165, 14.305], [7.505, 10.412, 18.14], [5.15, 6.73, 14.45], [7.788, 7.05, 19.711], [5.588, 4.784, 14.526]]}, "run_times": ["melt and quench of 2 cells with the learned potential PET-MAD, 64 runs (180 atoms): 2,268 to 5,567 s each on 4 vCPUs (AMD EPYC, Intel Xeon).", "r²SCAN relaxation, 128 runs (180 atoms): 93 to 1,139 s each on 16 vCPUs (AMD EPYC, Intel Xeon).", "HSE06 single point, 4 runs (180 atoms): 490 to 1,133 s each on 16 vCPUs (AMD EPYC, Intel Xeon)."]}